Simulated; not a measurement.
{"formula": "K3SmGa3B12S12I", "space_group": "P6_322", "property": "a lanthanide's 4f levels, the gap with them, and whether a valence holds", "method": {"name": "r²SCAN+U on the 4f shell, starting from the crystal as relaxed in r²SCAN", "program": "our DFT code", "settings": {"U": 5, "valence": 3}, "run_in": "r²SCAN+U, with Sm³⁺ and U = 5 eV", "in_general": "The crystal is recalculated, unmoved, with U on the 4f electrons, their spins usually parallel, without spin–orbit coupling or multiplets. Gaps are mostly too narrow: at U = 5 eV, EuO gets 0.3 eV in its measured cell, against 0.9 measured (Steeneken, arXiv:1203.6771), and less if relaxed without U. Trivalent ions' 4f levels lie too low against anions' states (empty ones by 1.5–2.5 eV in four oxides), widening Ce³⁺'s gaps. Our DFT code or VASP gives the states and their weights on the 4f shell, and our own scripts steer the shell to its valence and read the levels from those weights.", "caveats": ["This method tends to put a trivalent ion's 4f levels too low against an anion's states. At U = 5 eV, measured gaps put that error at 1.5 to 2.5 eV for the empty levels of four oxides. Filled levels seem at least as far off, and the error may be different beside other anions.", "The U of 5 eV was chosen here among published values, partly by the measured gaps of the lanthanides' sesquioxides, which may have included this crystal.", "Our PAW files hold the 4f electrons of Sm in the core, as those of a trivalent ion, so its 4f moments and levels are left out unless a method treats that shell by name."]}, "structure": {"cell": {"a": 12.94, "c": 9.311}, "sites": [["K", "6g", 0.782, 0, 0], ["Sm", "2c", "1/3", "2/3", 0.25], ["Ga", "6g", 0.4601, 0, 0], ["B", "12i", 0.2047, 0.5365, 0.7842], ["B", "12i", 0.2527, 0.5889, 0.6064], ["S", "12i", 0.0671, 0.3936, 0.8212], ["S", "12i", 0.1589, 0.5072, 0.447], ["I", "2b", 0, 0, 0.25]], "relaxed_in": "r²SCAN", "starting_structure": "a measured one from the Crystallography Open Database"}, "values": {"band_gap_with_the_4f_electrons_by_r²SCAN+U_in_eV": 0.66, "position_of_the_highest_filled_4f_level_by_r²SCAN+U_in_eV": -5.4, "position_of_the_lowest_empty_4f_level_by_r²SCAN+U_in_eV": 0.7, "whether_the_4f_shell_keeps_its_valence_in_r²SCAN+U": true}, "notes_on_the_results": {"notes": ["4f levels: our DFT code calculated the crystal again in r²SCAN+U, with U − J = 5 eV on Sm's 4f electrons, which are in the valence, without spin–orbit coupling and without moving an atom. It started Sm as Sm³⁺, 4f⁵, with all 4f spins parallel. Its U acts on the neutral atom's orbitals, made orthogonal to their neighbours'.", "The shell keeps that count. Its empty orbitals take 0.14 electrons more, by mixing with the neighbours' states.", "The highest filled 4f level is centred 5.4 eV below the top of the filled states that are less than half 4f, and the lowest empty one 0.7 eV above that top. This method tends to put a trivalent ion's 4f levels too low against an anion's states. At U = 5 eV, measured gaps put that error at 1.5 to 2.5 eV for the empty levels of four oxides. Filled levels seem at least as far off, and the error may be different beside other anions.", "Band gap with the 4f electrons: 0.66 eV, from states that are 2% 4f to states that are 96% 4f. Between the states that are less than half 4f, it is about 2.7 eV.", "The spin moment on Sm, by Hirshfeld's partition, is 5.11 μB, and the net spin moment 5.00 μB per formula unit. By Hund's rules the free ion has an orbital moment too, which is left out here, and which opposes the spin, for J = 5/2 and gJ = 0.71 μB.", "Which orbitals start filled was chosen by a search in PBEsol+U, which doesn't prove that no filling is lower.", "That search and a first r²SCAN+U run were in our DFT code. The final run began from the first one's filling, and was free to descend from it to a nearby lower state. It did so, to a filling with less symmetry.", "Our comparisons with measurement were made on an earlier build, with other PAW data, and haven't been repeated on this one."]}, "run_times": {"this_calculation": ["Our DFT code, r²SCAN+U ground state and band edges, after a search of 4f occupations in PBEsol+U (64 atoms, 12 k-points, spin-polarised): 20 min on 32 vCPUs (AMD EPYC).", "Our DFT code, r²SCAN+U ground state and band edges, from the first run's 4f occupations (64 atoms, 12 k-points, spin-polarised): 13 min on 16 vCPUs (Intel Xeon).", "Together these used 14 vCPU-hours."]}}